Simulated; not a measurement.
{"material": "amorphous SiO₂/largely crystalline HfO₂ with an oxide layer of 75% Be and 25% In", "family": "dipole layers between amorphous silica and largely crystalline hafnia", "design": {"dopant": "In", "codopant": "Be", "share": 75}, "added_cations_1e14_per_cm2": {"Be": 5.44, "In": 1.81}, "method": "Learned potentials made this structure. NEP89 quenched the two films, and PET-MAD relaxed them, and then, with every mass set to 25 u, melted the middle of the stack at 5000 K, held it at 3200 K for 4.5 ps, cooled it to 1400 K in 9 ps and then to 100 K, and relaxed it. r²SCAN at 500 eV (PAW, Γ point, dipole correction) then relaxed it for up to 12 steps, towards 0.12 eV/Å. Atoms tagged 0 stayed where the potentials put them, and those tagged 2 moved as one body. The undoped stacks' and crystalline oxides' values were calculated beforehand in the DFT code, with the same PAW files. A threshold shift is the vacuum step of a blank, which is the same stack with a layer of HfO₂, less this stack's.", "check_against_measurements": "This method missed its check: for six elements, differences between mean shifts were 0.32 V off, where 0.25 was allowed and predicting no change gives 0.44. That supports a large change's direction, and not its size. The other quantities are unchecked. No measured shift was compared for Be. No measured shift was compared for In.", "limits": "There is no silicon channel, gate metal or fixed charge, and the layer was put at the interface by hand. The potentials have no explicit long-range electrostatics. PET-MAD's energies favour large dipoles more than r²SCAN's do, so it probably exaggerates differences between layers. The slab's free faces can set its gap. The melt's height is fixed by an assumed volume for each oxide, which the added thickness mostly repeats.", "note": "This is one small glass. Its step scatters from glass to glass by 0.6 to 1.2 V, depending on the layer, so only the mean of many is a prediction. A state's shares are as the DFT code divides it among the atoms, and another division would give other shares.", "zero_of_the_shifts": "The blank only adds HfO₂ to HfO₂, which should shift nothing, yet its vacuum step lies 0.26 ± 0.05 V from that of the stack with no layer, for an unknown cause. So the zero of these shifts is unsure by about that much, and those from the blank were mostly more negative than the measured ones.", "threshold_shift_of_all_cells_V": {"mean": 0.143, "standard_error": 0.076, "cells": 128, "mean_from_the_stack_with_no_layer": 0.407}, "r2SCAN": {"vacuum_step_hafnia_less_silica_eV": -1.424, "slab_gap_eV": 3.865, "highest_filled_state_shares": {"O": 0.95, "Si": 0.0, "Hf": 0.04, "Be": 0.0, "In": 0.0}, "lowest_empty_state_shares": {"O": 0.53, "Si": 0.03, "Hf": 0.11, "Be": 0.05, "In": 0.28}, "threshold_shift_V": 0.456, "largest_force_left_eV_per_angstrom": 0.158, "dopants": {"Be": {"effective_coordination_number": 3.1, "oxygen_bond_angstrom": 1.555, "share_of_its_oxygens_on_Si": 0.29, "share_of_its_oxygens_on_Hf": 0.71}, "In": {"effective_coordination_number": 5.08, "oxygen_bond_angstrom": 2.15, "share_of_its_oxygens_on_Si": 0.36, "share_of_its_oxygens_on_Hf": 0.73}}, "Si_O_Si_bridges": 44, "oxygens_on_one_Si": 8, "O_O_bonds": 0}, "structure_from_the_learned_potentials": {"cell_angstrom": [10.5, 10.5, 28.0], "elements": "O O O Si O O Si O O Si Si Si O O Si Si O Si O Si O Si Si Si O O Si O Si O O O Si Si O O Si O O Si O O Si O O O O O O O O O O Si O Si Si O O Si O O O O O O O O Si O O O O Hf Hf O O O O O O O O Hf Hf O O Hf O O O Hf O O O O Hf Hf O O O O Hf O Hf O O O Hf O Hf Hf O O O O O Hf Hf Hf O O O Hf Hf O O Hf O Hf O O O Hf O Hf O O O O Hf O Hf O O O O O O O O Be Be Be O Be In Be Be In O", "tags": "01101111001111000100001000001101110101111011110100001100111001111000101021211221222121121211111111222211122221221211122112212211122222112112221111111111111111111", "positions_angstrom": [[9.99, 1.163, 5.37], [7.236, 1.181, 11.031], [2.952, 6.25, 12.68], [6.334, 0.602, 7.16], [10.346, 8.22, 9.298], [1.057, 4.202, 12.371], [0.109, 2.913, 11.978], [0.602, 9.088, 11.649], [8.33, 4.993, 7.863], [7.31, 4.896, 9.127], [0.093, 1.493, 9.193], [4.294, 8.458, 9.849], [7.926, 9.074, 10.29], [0.458, 2.494, 10.451], [10.016, 8.405, 7.751], [2.273, 7.023, 6.98], [2.165, 5.665, 6.082], [7.898, 7.576, 10.903], [5.89, 4.426, 8.447], [10.462, 2.546, 6.16], [2.137, 4.033, 8.152], [7.879, 7.685, 5.937], [4.853, 2.622, 13.136], [8.198, 4.75, 6.246], [9.816, 9.944, 7.25], [5.176, 10.099, 6.608], [4.969, 8.501, 6.83], [7.59, 0.715, 6.142], [7.514, 2.74, 11.482], [7.362, 6.359, 9.928], [8.616, 7.689, 7.375], [6.256, 3.12, 12.441], [2.607, 4.697, 12.092], [6.809, 7.484, 13.774], [2.608, 6.528, 8.506], [7.618, 3.723, 10.191], [9.007, 10.452, 5.925], [3.648, 3.582, 12.592], [2.844, 4.837, 10.512], [7.799, 0.134, 9.903], [2.463, 0.158, 11.604], [3.49, 7.952, 6.386], [4.236, 7.267, 12.464], [9.412, 7.082, 11.348], [9.208, 0.814, 9.581], [4.628, 1.04, 12.703], [8.546, 9.016, 5.174], [0.476, 1.802, 13.18], [6.987, 0.029, 8.525], [0.841, 7.789, 7.03], [8.214, 6.169, 5.403], [1.482, 3.083, 5.799], [4.646, 7.237, 10.888], [4.027, 10.272, 11.956], [6.249, 7.796, 6.092], [5.566, 3.624, 7.048], [1.943, 5.23, 9.234], [5.282, 6.875, 13.663], [1.171, 0.272, 9.336], [2.477, 4.132, 6.567], [10.492, 2.224, 7.742], [8.988, 2.999, 12.182], [4.815, 9.845, 10.59], [2.671, 8.686, 9.869], [2.514, 5.52, 15.266], [5.664, 2.043, 7.36], [4.088, 3.887, 6.42], [4.992, 8.235, 8.419], [1.599, 9.723, 10.483], [6.736, 4.058, 5.999], [0.454, 5.574, 9.687], [9.41, 3.754, 5.816], [3.584, 0.345, 20.813], [8.572, 0.354, 18.661], [2.171, 5.602, 21.298], [7.911, 2.159, 19.219], [4.816, 9.23, 18.617], [8.792, 2.103, 22.777], [8.794, 9.099, 22.778], [2.537, 5.67, 19.154], [1.056, 0.352, 21.012], [6.307, 3.853, 21.013], [0.734, 9.103, 22.824], [0.901, 2.248, 17.401], [10.088, 0.351, 22.405], [4.567, 0.143, 16.141], [10.076, 1.289, 15.676], [2.172, 9.101, 21.298], [10.488, 0.464, 18.263], [8.793, 5.603, 22.78], [0.05, 7.992, 18.843], [6.608, 5.552, 17.449], [7.172, 0.406, 17.086], [9.421, 9.527, 14.03], [5.398, 7.172, 17.063], [4.959, 5.367, 18.622], [3.792, 7.287, 18.565], [5.819, 2.011, 16.207], [8.836, 7.346, 20.82], [3.542, 9.099, 22.771], [8.836, 0.347, 20.821], [0.734, 2.102, 22.826], [9.244, 7.74, 15.236], [2.25, 0.414, 17.073], [0.964, 9.132, 17.594], [6.308, 0.354, 21.012], [3.583, 3.849, 20.814], [1.055, 3.852, 21.01], [4.836, 7.352, 22.399], [10.104, 3.317, 18.305], [7.424, 9.103, 21.305], [2.17, 2.103, 21.297], [7.687, 9.078, 19.164], [5.982, 2.102, 22.826], [2.331, 9.19, 19.163], [2.536, 3.59, 17.14], [7.142, 1.509, 14.763], [4.835, 0.351, 22.398], [10.088, 3.851, 22.404], [8.439, 0.222, 15.346], [2.303, 2.087, 19.184], [1.057, 7.351, 21.012], [6.309, 7.353, 21.014], [3.612, 3.865, 18.742], [4.836, 3.851, 22.399], [5.982, 5.601, 22.826], [7.717, 5.685, 19.146], [1.999, 7.312, 15.08], [0.363, 7.423, 13.741], [7.422, 2.103, 21.304], [3.541, 2.1, 22.768], [3.543, 5.603, 22.769], [0.736, 5.6, 22.824], [10.088, 7.351, 22.404], [4.755, 2.092, 18.158], [8.748, 7.455, 18.685], [3.585, 7.347, 20.813], [6.549, 3.792, 16.679], [2.166, 9.582, 14.834], [8.833, 3.85, 20.821], [7.423, 5.602, 21.306], [5.982, 9.104, 22.826], [3.659, 0.408, 18.639], [8.22, 6.758, 16.844], [3.884, 8.844, 12.794], [0.44, 7.462, 16.271], [9.188, 9.265, 16.779], [0.907, 3.286, 15.492], [8.012, 6.513, 14.186], [4.702, 2.705, 14.724], [7.002, 8.734, 14.887], [0.208, 2.282, 14.688], [10.41, 7.794, 12.322], [2.074, 4.21, 15.811], [2.758, 7.992, 16.93], [3.073, 10.379, 15.845], [5.876, 9.138, 16.766], [8.988, 3.315, 19.299], [10.293, 6.868, 9.997], [0.836, 10.231, 13.43], [7.031, 7.898, 12.225]]}, "structure_after_r2SCAN": {"cell_angstrom": [10.5, 10.5, 28.0], "elements": "O O O Si O O Si O O Si Si Si O O Si Si O Si O Si O Si Si Si O O Si O Si O O O Si Si O O Si O O Si O O Si O O O O O O O O O O Si O Si Si O O Si O O O O O O O O Si O O O O Hf Hf O O O O O O O O Hf Hf O O Hf O O O Hf O O O O Hf Hf O O O O Hf O Hf O O O Hf O Hf Hf O O O O O Hf Hf Hf O O O Hf Hf O O Hf O Hf O O O Hf O Hf O O O O Hf O Hf O O O O O O O O Be Be Be O Be In Be Be In O", "tags": "01101111001111000100001000001101110101111011110100001100111001111000101021211221222121121211111111222211122221221211122112212211122222112112221111111111111111111", "positions_angstrom": [[9.99, 1.163, 5.37], [7.237, 1.197, 11.018], [2.895, 6.253, 12.685], [6.334, 0.602, 7.16], [10.332, 8.24, 9.3], [1.08, 4.137, 12.36], [0.139, 2.873, 11.907], [0.62, 8.993, 11.653], [8.33, 4.993, 7.863], [7.31, 4.896, 9.127], [0.095, 1.477, 9.18], [4.254, 8.422, 9.819], [7.878, 9.091, 10.341], [0.452, 2.552, 10.357], [10.016, 8.405, 7.751], [2.273, 7.023, 6.98], [2.165, 5.665, 6.082], [7.858, 7.556, 10.847], [5.89, 4.426, 8.447], [10.462, 2.546, 6.16], [2.137, 4.033, 8.152], [7.879, 7.685, 5.937], [4.889, 2.572, 13.09], [8.198, 4.75, 6.246], [9.816, 9.944, 7.25], [5.176, 10.099, 6.608], [4.969, 8.501, 6.83], [7.59, 0.715, 6.142], [7.545, 2.743, 11.485], [7.312, 6.378, 9.849], [8.616, 7.689, 7.375], [6.309, 3.112, 12.475], [2.612, 4.652, 12.103], [6.779, 7.13, 13.638], [2.608, 6.528, 8.506], [7.629, 3.748, 10.211], [9.007, 10.452, 5.925], [3.716, 3.593, 12.603], [2.851, 4.815, 10.524], [7.792, 0.137, 9.904], [2.485, 0.055, 11.614], [3.49, 7.952, 6.386], [4.225, 7.229, 12.412], [9.345, 7.082, 11.324], [9.213, 0.797, 9.586], [4.662, 1.036, 12.558], [8.546, 9.016, 5.174], [0.544, 1.67, 12.965], [6.987, 0.029, 8.525], [0.841, 7.789, 7.03], [8.214, 6.169, 5.403], [1.482, 3.083, 5.799], [4.561, 7.171, 10.831], [4.064, 10.227, 11.899], [6.249, 7.796, 6.092], [5.566, 3.624, 7.048], [1.949, 5.228, 9.245], [5.217, 6.647, 13.577], [1.169, 0.265, 9.369], [2.477, 4.132, 6.567], [10.492, 2.224, 7.742], [9.024, 2.968, 12.172], [4.825, 9.794, 10.531], [2.648, 8.676, 9.811], [2.425, 4.925, 14.956], [5.664, 2.043, 7.36], [4.088, 3.887, 6.42], [4.992, 8.235, 8.419], [1.575, 9.67, 10.489], [6.736, 4.058, 5.999], [0.476, 5.611, 9.714], [9.41, 3.754, 5.816], [3.627, -0.238, 20.581], [8.629, -0.209, 18.429], [2.214, 5.019, 21.066], [7.949, 1.573, 18.992], [4.875, 8.686, 18.452], [8.835, 1.52, 22.546], [8.837, 8.516, 22.547], [2.591, 5.107, 18.913], [1.099, -0.23, 20.781], [6.35, 3.271, 20.781], [0.778, 8.52, 22.593], [0.987, 1.73, 17.276], [10.131, -0.231, 22.173], [4.612, -0.402, 15.964], [10.166, 0.578, 15.054], [2.216, 8.519, 21.066], [10.5, -0.037, 17.913], [8.836, 5.021, 22.548], [0.012, 7.708, 18.687], [6.69, 4.973, 17.237], [7.291, -0.119, 16.834], [9.374, 8.879, 13.578], [5.494, 6.639, 16.908], [5.023, 4.776, 18.37], [3.839, 6.73, 18.328], [5.891, 1.495, 16.009], [8.879, 6.764, 20.588], [3.585, 8.517, 22.539], [8.879, -0.236, 20.59], [0.777, 1.52, 22.594], [9.309, 7.125, 15.053], [2.302, -0.12, 16.878], [1.027, 8.592, 17.308], [6.351, -0.228, 20.78], [3.626, 3.266, 20.583], [1.098, 3.269, 20.778], [4.879, 6.769, 22.168], [10.164, 2.758, 18.164], [7.467, 8.52, 21.074], [2.214, 1.52, 21.065], [7.719, 8.487, 18.878], [6.025, 1.519, 22.594], [2.391, 8.619, 18.913], [2.608, 3.059, 16.891], [7.137, 0.962, 14.515], [4.878, -0.232, 22.166], [10.131, 3.268, 22.172], [8.395, -0.415, 14.968], [2.349, 1.537, 18.957], [1.1, 6.768, 20.78], [6.352, 6.771, 20.782], [3.677, 3.31, 18.508], [4.879, 3.269, 22.167], [6.026, 5.019, 22.595], [7.769, 5.086, 18.933], [1.988, 6.755, 14.835], [0.337, 6.94, 13.613], [7.466, 1.52, 21.072], [3.584, 1.517, 22.536], [3.586, 5.02, 22.538], [0.779, 5.018, 22.592], [10.131, 6.768, 22.172], [4.811, 1.537, 17.955], [8.824, 6.875, 18.495], [3.628, 6.765, 20.581], [6.756, 3.185, 16.536], [2.109, 9.044, 14.728], [8.876, 3.268, 20.59], [7.466, 5.02, 21.074], [6.025, 8.521, 22.594], [3.714, -0.158, 18.424], [8.298, 6.181, 16.659], [4.033, 8.818, 12.78], [0.485, 6.826, 16.154], [9.318, 8.742, 16.376], [0.726, 2.815, 15.467], [7.91, 6.067, 13.979], [4.773, 2.453, 14.685], [7.042, 8.324, 14.777], [0.135, 1.918, 14.464], [10.151, 7.861, 12.469], [1.972, 3.697, 15.642], [2.837, 7.425, 16.687], [3.121, 9.801, 15.67], [5.96, 8.621, 16.649], [8.996, 2.752, 19.085], [10.312, 6.906, 10.056], [0.835, 10.067, 13.45], [6.93, 7.728, 12.154]]}, "run_times": ["melt and quench of 2 cells with the learned potential PET-MAD, 64 runs (161 atoms): 4,097 to 6,039 s each on 4 vCPUs (AMD EPYC).", "r²SCAN relaxation, 128 runs (161 atoms): 120 to 942 s each on 16 vCPUs (AMD EPYC, Intel Xeon).", "HSE06 single point, 4 runs (161 atoms): 430 to 622 s each on 16 vCPUs (AMD EPYC)."]}